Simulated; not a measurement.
{"formula": "Tl3La2NpTe6", "space_group": "C2/m", "property": "orbital make-up of the electronic states", "method": {"name": "r²SCAN+rVV10, with Löwdin's projections of the states", "program": "our DFT code", "known_error": "In our tests on 61 crystals, our DFT code and VASP agreed within 0.05 eV on a centre and 1 point on a share nine times in ten, but another choice of orbitals often changes a share by 10 to 60% of itself, and typically moves a centre by 0.1 eV, or by 0.3 for an early metal's d and 0.7 for a metal's p."}, "notes": ["Our DFT code projects the states on free atoms' orbitals, made orthogonal by Löwdin's method, and our own script averages over energy, so counts and shares are approximate.", "A shell's centre is the mean energy of the middle 80% of its filled states, over all its element's atoms, and its marks are the means around their 10% and 90% points. Its count includes its share of the bonds, so a formally empty shell has one too.", "Energies are from the valence-band top, and states are counted down to −12 eV, or −17 for Tl 6s, Tl 6p, La 5d, Np 6d, Te 5s and Te 5p. A shell may have gaps between its marks, so its centre is a mean and needn't be a level. Weight in a distant band can pull a mark far out, and the centre too.", "In reality the 5f states of Np are much changed by spin–orbit coupling and by correlation, which are left out, so their figures are only a rough guide.", "The shares of the highest filled and the lowest empty state are means over any states that are degenerate with them. Those within 0.3 eV can differ, since a flatter band nearby can outweigh that state.", "The rest of the states lies in shells that aren't named, such as most elements' outer s, or in no orbital, as between the atoms. Most metals' empty p shells aren't projected on, so their neighbours' counts and shares take in part of that weight.", "The d shells of La and Np are wide enough to take in part of the neighbours' states, so their weight in the filled states can be too high.", "The f shell of La is empty in the free atom, so its count is mixed in from other states, and its weight in the filled states depends much on the projection.", "r²SCAN puts the empty f levels of La too low, so their share of the lowest empty states can be too high.", "These states are calculated without spin–orbit coupling, which would split Te 5p and Tl 6p.", "The remaining notes are on the crystal's structure and ground state.", "A partly filled 5f shell has several states in r²SCAN, and a calculation can end in one that is up to 0.1 eV per atom above the lowest, with another gap and another ranking of the magnetic orders.", "The ground state's moments on neptunium are the spins alone, without the orbital moments that spin–orbit coupling brings. The real moments on neptunium, and their order, may be quite different, or they may vanish.", "With moments on an open 5f shell, the gap in r²SCAN+rVV10 was typically one to two thirds of HSE06's in our tests, both without spin–orbit coupling, which may narrow them.", "With spin–orbit coupling a gap in r²SCAN+rVV10 is usually too narrow, so it needn't be nearer the real one than the gap without.", "r²SCAN+rVV10 can choose the wrong magnetic order, or give one to a crystal that really has none."], "caution": "The crystal's structure or ground state is in some doubt; see the notes after the results.", "structure": {"cell": {"a": 7.969, "b": 13.801, "c": 8.458, "beta": 108.3}, "sites": [["Tl", "2a", 0, 0, 0], ["Tl", "4g", 0, 0.3322, 0], ["La", "4h", 0, 0.1665, 0.5], ["Np", "2d", 0, 0.5, 0.5], ["Te", "4i", 0.247, 0, 0.7248], ["Te", "8j", 0.2384, 0.3359, 0.7232]], "relaxed_in": "r²SCAN+rVV10", "starting_structure": "a calculated one from the Alexandria database"}, "values": {"filled_shells": {"Tl 6s": {"electrons_per_atom": 1.9, "centre_eV": -4.9, "lower_mark_eV": -5.8, "upper_mark_eV": -1.3}, "Tl 6p": {"electrons_per_atom": 1.0, "centre_eV": null, "lower_mark_eV": null, "upper_mark_eV": -1.7}, "La 5d": {"electrons_per_atom": 1.8, "centre_eV": null, "lower_mark_eV": null, "upper_mark_eV": -1.2}, "La 4f": {"electrons_per_atom": 0.2, "centre_eV": -1.47, "lower_mark_eV": -4.0, "upper_mark_eV": -0.5}, "Np 6d": {"electrons_per_atom": 2.0, "centre_eV": null, "lower_mark_eV": null, "upper_mark_eV": -1.4}, "Np 5f": {"electrons_per_atom": 4.2, "centre_eV": -0.72, "lower_mark_eV": -1.7, "upper_mark_eV": -0.4}, "Te 5s": {"electrons_per_atom": 1.7, "centre_eV": -10.6, "lower_mark_eV": -11.3, "upper_mark_eV": -9.6}, "Te 5p": {"electrons_per_atom": 4.4, "centre_eV": -2.13, "lower_mark_eV": -3.7, "upper_mark_eV": -1.1}}, "shares_within_0.3_eV_of_the_valence_band_top_percent": {"Te 5p": 52, "Np 5f": 23, "Tl 6s": 14, "La 4f": 5, "La 5d": 3, "Tl 6p": 1, "Te 5s": 1, "Np 6d": 1, "the rest": 1}, "shares_within_0.3_eV_of_the_conduction_band_bottom_percent": {"Np 5f": 61, "La 5d": 19, "Np 6d": 7, "Te 5p": 4, "La 4f": 3, "Tl 6p": 2, "the rest": 4}, "shares_of_the_highest_filled_state_percent": {"Te 5p": 59, "Tl 6s": 20, "Np 5f": 12, "La 4f": 7, "Te 5s": 1, "the rest": 1}, "shares_of_the_lowest_empty_state_percent": {"La 5d": 55, "Np 6d": 23, "Te 5p": 10, "Te 5s": 1, "the rest": 10}}, "ground_state": {"method": "r²SCAN+rVV10", "program": "our DFT code", "energy_above_hull_meV_per_atom": 1, "magnetic_order": "antiferromagnetic", "kind_of_order_is_decided_in_this_method": false}, "notes_on_the_results": {"notes": ["Part of Tl 6p lies far down, among the s bands, which pull its lower mark down to −10.6 eV, and can pull its centre too, which comes out at −3.81 eV, so neither is given as a value.", "Part of La 5d lies far down, among the s bands, which pull its lower mark down to −9.0 eV, and can pull its centre too, which comes out at −2.73 eV, so neither is given as a value.", "Part of Np 6d lies far down, among the s bands, which pull its lower mark down to −10.2 eV, and can pull its centre too, which comes out at −3.11 eV, so neither is given as a value.", "The remaining notes are on the crystal's structure and ground state.", "The magnetic order is undecided, since the lowest states are too close to rank with confidence. The spins lie 8.0 Å or more apart and hardly couple, so they would be paramagnetic at all but the lowest temperatures.", "The gap depends on the order: in r²SCAN+rVV10 and on the same k-points, another state, with a net moment of 4.0 μB per formula unit, has a gap that is 0.07 eV narrower.", "The ground state's band edges weren't searched for again with spin–orbit coupling, so its gap with that may be too wide."]}, "run_times": {"this_property": ["Our DFT code, r²SCAN+rVV10 single point with density of states (24 atoms, 36 k-points, 252-point k-mesh for the density of states, spin-polarised): 8.2 min on 16 vCPUs (Intel Xeon)."]}}